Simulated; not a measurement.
{"formula": "Ta4N5", "space_group": "I4/m", "property": "a calculation that gave no result", "of": {"calculation": "a search for hops in a learned potential", "settings": {"ion": "N", "by": "interstitial"}}, "method": {"name": "a search for hops in a learned potential, for the crystal as relaxed in r²SCAN", "program": "UPET 0.3.1, and the DFT code"}, "structure": {"cell": {"a": 6.862, "c": 4.267}, "sites": [["Ta", "8h", 0.1055, 0.2832, 0], ["N", "2a", 0, 0, 0], ["N", "8h", 0.1915, 0.5916, 0]], "relaxed_in": "r²SCAN", "starting_structure": "a calculated one from the Materials Project"}, "ground_state": {"method": "r²SCAN", "program": "dft", "energy_above_hull_meV_per_atom": 52, "magnetic_order": "none"}, "notes_on_the_results": {"notes": ["No barrier is given for interstitial N, since the search in the learned potential failed to reach the saddle of a hop that may decide the barrier, and a second search, in PET-OMat, gave no sound path either. So DFT had no sound path to calculate. The search ran in the learned potential PET-MAD, in a supercell of 72 atoms that repeats every 9.7 Å, with the crystal's lattice held. The interstitial and its saddles were then relaxed again in a cell of 288 atoms (13.7 Å), whose energies are given. The interstitial can rest in several forms. Form A is a pair of N atoms 1.54 Å apart that share one N1 site. Form B, which is 1.07 eV higher, is at (0.39, 0.32, 0.00), with 3 Ta at 2.09 to 2.15 Å and 1 N at 1.42 Å. Form C, which is 1.12 eV higher, is at (0.09, 0.04, 0.00), with 2 Ta at 2.00 Å and 1 N at 1.26 Å. Form D, which is 1.18 eV higher, is at (0.28, 0.50, 0.00), with 3 Ta at 2.08 to 2.21 Å and 1 N at 1.37 Å. Energies are counted from the interstitial's lowest form. The interstitial's lowest hops are one from form C to form C, of 0.64 Å in the ab plane, with its saddle at 1.59 eV; one from form A to form C, in which the interstitial only turns in place, 2 atoms moving by 0.99 and 0.77 Å, at 1.59 eV in the smaller cell; one from form B to form D, in which 2 atoms move together, by 2.94 and 0.83 Å, at 3.21 eV. A saddle that is given only for the smaller cell couldn't be followed into the larger. Of 40 candidate hops, 4 were followed to a saddle, and 1 of those proved to be several hops in a row. As the potential relaxes them, without DFT, the hops that it followed to a saddle cross the crystal along c at 3.21 eV, which is at best an upper limit. That figure doesn't count as a value. Halfway along, and roughly relaxed by the potential in the smaller cell, one hop whose saddle wasn't reached lies at 1.86 eV. The search broke down there, so that is no result. Its band had its highest image at 2.35 eV when given up, which is no result either. The search was then repeated with PET-OMat as the potential. Halfway along, and roughly relaxed by the potential in the smaller cell, one hop whose saddle wasn't reached lies at 2.42 eV. The search broke down there, so that is no result. Its band had its highest image at 16.22 eV when given up, which is no result either. Every barrier, place, length and energy here, but the perfect crystal's, comes from structures that the learned potential relaxed and DFT didn't. Fixed settings of the search for hops, unless a run says otherwise: BFGS relaxes the defect's forms to 0.015 eV/Å or for 150 steps, whichever comes first. Each hop is first relaxed halfway along, in up to 5 of the roomiest ways past the atoms in between. Only hops that may bear on a barrier, and a few more, get a band, by one of those ways. Another way gets one only if its middle lies below that band's top, so a lower way can be missed. A band starts with 5 to 9 images between its ends, and has springs of 1 eV/Å² and the improved tangent. FIRE moves it to 0.3 eV/Å or for 25 steps, and then, with its top image climbing and looser limits for the others, to 0.04 eV/Å or for 80 steps. A band that passes a resting place is split there. A top image that hasn't settled is then moved on its own, by BFGS. A hop is given up if its ends relax to other places, if over 0.12 eV/Å is left on its top image, or if an atom jumps over 2.2 Å between images. In a larger cell BFGS relaxes each form and saddle to 0.01 eV/Å or for 110 steps, with a saddle kept from moving along its band. Any band still running 120 minutes into the search is stopped, and so is any relaxation at 180 minutes. Within one search, any second potential only recalculates the energies, with no atom moved, and its figures aren't given here."]}, "run_times": {"this_calculation": ["The learned potential PET-MAD, relaxations and nudged elastic bands for an interstitial's hops, then single points of the smaller cell in PET-OMat (73 atoms, at least 4 paths, minima and saddles relaxed again with 289 atoms): 96 min on 16 vCPUs (AMD EPYC).", "The learned potential PET-OMat, relaxations and nudged elastic bands for an interstitial's hops, then single points of the smaller cell in PET-MAD (73 atoms, at least 1 path, minima and saddles relaxed again with 289 atoms): 76 min on 16 vCPUs (Intel Xeon).", "Together these used 46 vCPU-hours."]}}